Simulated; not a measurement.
{"formula": "Zr6Rh5Cu", "space_group": "Immm", "property": "electric field gradients and quadrupole couplings", "method": {"name": "r²SCAN", "program": "dft", "known_error": "In our tests on 74 crystals, 83 quadrupole couplings of various elements lay typically 10% from the measured ones, and within 25% four times in five, though small ones can be far off."}, "notes": ["The gradients are for atoms at rest. Vzz is the tensor's principal value of largest size. A coupling is the size of eQVzz/h, for the isotope's tabulated quadrupole moment Q (Stone, IAEA, INDC(NDS)-0833, 2021). A site's number counts its element's sites in the structure's order."], "caution": "Some of these results are doubtful; see the notes after them.", "values": {"sites": {"Zr1": {"Vzz_1e21_V_per_m2": 1.39, "asymmetry": 0.58, "isotope": "91Zr", "quadrupole_coupling_size_MHz": 5.9, "highest_NQR_line_MHz": 1.67}, "Zr2": {"Vzz_1e21_V_per_m2": 1.84, "asymmetry": 0.63, "isotope": "91Zr", "quadrupole_coupling_size_MHz": 7.82, "highest_NQR_line_MHz": 2.2}, "Rh1": {"Vzz_1e21_V_per_m2": -4.87, "asymmetry": 0.12}, "Rh2": {"Vzz_1e21_V_per_m2": 0.53, "asymmetry": 0.41}, "Rh3": {"Vzz_1e21_V_per_m2": 1.92, "asymmetry": 0.12}, "Cu": {"Vzz_1e21_V_per_m2": 0.2, "asymmetry": 0.72, "Vzz_axis": "along c", "isotope": "63Cu", "quadrupole_coupling_size_MHz": 1.08, "highest_NQR_line_MHz": 0.587}}}, "structure": {"cell": {"a": 4.606, "b": 6.61, "c": 13.894}, "sites": [["Zr", "4g", 0, 0.2493, 0], ["Zr", "8l", 0, 0.2505, 0.334], ["Rh", "2b", 0, 0.5, 0.5], ["Rh", "4i", 0, 0, 0.1714], ["Rh", "4j", 0.5, 0, 0.3371], ["Cu", "2c", 0.5, 0.5, 0]], "relaxed_in": "r²SCAN", "starting_structure": "a calculated one from the Alexandria database"}, "ground_state": {"method": "r²SCAN", "program": "dft", "energy_above_hull_meV_per_atom": 74, "magnetic_order": "none"}, "notes_on_the_results": {"notes": ["At Cu, a coarser mesh of k-points changes the gradient by 9%.", "By Löwdin's projections, Cu's d orbitals hold 9.67 electrons, and dxy + dx²−y² − (dxz + dyz)/2 − dz² is 0.00, with z along the axis of Vzz. These counts move charge from anions to cations, so they compare only between sites with like neighbours, and to about 0.03 electron. A positive imbalance makes Vzz more positive, but uneven p orbitals, which aren't counted, often outweigh it.", "At Zr1, Zr2, Rh1, Rh2 and Rh3, a coarser mesh of k-points may change the gradient by up to a quarter, or by 0.04 × 10²¹ V/m² where it is small."]}, "run_times": {"this_property": ["r²SCAN single point with electric field gradients, 2 runs (12 atoms): 14 s (432 k-points) and 20 s (960 k-points) on 16 vCPUs (AMD EPYC).", "r²SCAN single point (12 atoms, 432 k-points): 17 s on 16 vCPUs (AMD EPYC).", "Together these used 14 vCPU-minutes."]}}